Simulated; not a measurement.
{"formula": "CaYP7O20", "space_group": "C2/c", "property": "Bader charges", "method": {"name": "r²SCAN, with Bader's analysis of the density", "program": "our DFT code", "known_error": "In our tests on over 100 crystals, our DFT code's and VASP's mean charges of an element differed by 0.01 e in the median, and by about 0.3 e at most, in perchlorates, where our DFT code's match a calculation with all the electrons."}, "notes": ["Sites are numbered by element in the order of the structure's list, and are given only where an element's atoms differ by 0.05 e or more.", "A Bader charge is not an oxidation state: in a salt it's usually smaller, and in an alloy it also counts how the atoms share the space.", "Our own script averages the atoms' charges, and gives any maximum of the density on a bond between two like atoms of a non-metal or metalloid to those atoms.", "The remaining notes are on the crystal's structure and ground state.", "The gap in r²SCAN is typically 20 to 30% too narrow, by our tests."], "structure": {"cell": {"a": 24.846, "b": 6.9, "c": 10.728, "beta": 107.54}, "sites": [["Ca", "4a", 0, 0, 0], ["Y", "4c", 0.25, 0.25, 0], ["P", "4e", 0, 0.6428, 0.25], ["P", "8f", 0.0874, 0.3683, 0.2424], ["P", "8f", 0.1401, 0.121, 0.4617], ["P", "8f", 0.1784, 0.4273, 0.6702], ["O", "8f", 0.0112, 0.2581, 0.6392], ["O", "8f", 0.0521, 0.4922, 0.3123], ["O", "8f", 0.0558, 0.217, 0.156], ["O", "8f", 0.0818, 0.0658, 0.4504], ["O", "8f", 0.1155, 0.4795, 0.6721], ["O", "8f", 0.139, 0.296, 0.3589], ["O", "8f", 0.1691, 0.2242, 0.5994], ["O", "8f", 0.1817, 0.024, 0.9449], ["O", "8f", 0.1957, 0.426, 0.0887], ["O", "8f", 0.2148, 0.3954, 0.8062]], "relaxed_in": "r²SCAN", "starting_structure": "a calculated one from the Materials Project"}, "values": {"mean_charges_e": {"Ca": 1.71, "Y": 2.41, "P": 3.89, "O": -1.57}, "charges_of_unlike_sites_e": {"O1": -1.54, "O2": -1.59, "O3": -1.53, "O4": -1.55, "O5": -1.6, "O6": -1.6, "O7": -1.61, "O8": -1.55, "O9": -1.55, "O10": -1.55}, "mean_basin_volumes_Å3": {"Ca": 12.0, "Y": 12.6, "P": 2.9, "O": 18.0}}, "ground_state": {"method": "r²SCAN", "program": "our DFT code", "energy_above_hull_meV_per_atom": 3, "magnetic_order": "none"}, "notes_on_the_results": {"notes": ["The basins leave out 8% of the cell, where the density is under 0.001 electrons per bohr³."]}, "run_times": {"this_property": ["Our DFT code, r²SCAN single point with Bader charges (58 atoms, 48 k-points): 66 s on 16 vCPUs (AMD EPYC)."]}}